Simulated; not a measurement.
{"formula": "Zr2Sb", "space_group": "C2/m", "property": "relaxed structure and formation energy", "method": {"name": "r²SCAN", "program": "dft", "known_error": "On compounds other than oxides and halides in our tests, it missed measured formation enthalpies by 0.06 eV per atom and volumes by 1.6% on average. Its competing phases and elements may have used any of our builds. Put on one zero, their energies agreed within 0.13 meV per atom in nine of ten, but about one magnetic run in fifty ended in another state."}, "notes": ["The values with spin–orbit coupling rest on a further run, with no atom moved. All the others leave it out.", "The hull is built from a list of measured and predicted phases of these elements, in the same method. Most of those were relaxed by a learned potential and then loosely by DFT, which in a few left the potential's cell as it was.", "In our tests the cohesive energies of 22 transition metals missed by 0.4 eV per atom on average, and a compound carries its elements' errors in proportion.", "The states at the Fermi level are averaged over about 0.1 eV.", "A label such as Zr1 counts that element's sites, in the structure's order.", "The formation energy is relative to ω-Zr (lower in r²SCAN than its usual form) and rhombohedral Sb."], "structure": {"cell": {"a": 5.789, "b": 5.786, "c": 8.12, "beta": 90.73}, "sites": [["Zr", "4g", 0, 0.2496, 0], ["Zr", "4i", 0.2419, 0, 0.6337], ["Sb", "4i", 0.2549, 0, 0.2713]], "relaxed_in": "r²SCAN", "before_relaxation": {"source": "a calculated one from the Alexandria database", "space_group": "C2/m", "cell": {"a": 5.812, "b": 5.807, "c": 8.119, "beta": 90.74}, "sites": [["Zr", "4g", 0, 0.2496, 0], ["Zr", "4i", 0.2413, 0, 0.6348], ["Sb", "4i", 0.2555, 0, 0.2721]]}}, "values": {"formation_energy_eV_per_atom": -0.732, "energy_above_hull_meV_per_atom": 13, "cohesive_energy_eV_per_atom": 5.37, "band_gap_eV": 0.0, "states_at_fermi_level_per_eV_per_atom": 0.52, "unenhanced_sommerfeld_coefficient_mJ_per_K2_per_mol_of_atoms": 1.24, "density_g_per_cm3": 7.43, "volume_Å3_per_atom": 22.66, "magnetic_order": "none", "formation_energy_with_spin_orbit_eV_per_atom": -0.731, "band_gap_with_spin_orbit_eV": 0.0, "states_at_fermi_level_with_spin_orbit_per_eV_per_atom": 0.53, "dimensions_of_bonding": 3, "is_polar": false, "nearest_neighbours_Å": {"Zr–Zr": 2.89, "Zr–Sb": 2.94}, "neighbours": {"Zr1": "8 Zr (3 at 2.89, 1 at 2.90 and 4 at 3.61 Å) and 4 Sb at 3.01 Å", "Zr2": "5 Sb (1 at 2.94, 3 at 2.99 and 1 at 3.00 Å) and 8 Zr at 3.52 to 3.72 Å", "Sb": "9 Zr at 2.94 to 3.01 Å"}, "lowest_mixture_of_other_formulas": [{"formula": "Zr7Sb4", "space_group": "C2/m", "share_of_atoms": 0.733, "formation_energy_eV_per_atom": -0.77, "structure_is_by_analogy": true}, {"formula": "Zr3Sb", "space_group": "I-4", "share_of_atoms": 0.267, "formation_energy_eV_per_atom": -0.577, "structure_is_from": "the Materials Project"}], "energy_above_that_mixture_meV_per_atom": -14}, "notes_on_the_results": {"notes": ["DFT reaches this structure both by itself and after a learned potential has taken the relaxation's first steps. No distortion of lower symmetry was looked for, except any that an order of spins or orbitals brings, so the crystal may be unstable against one.", "The crystal lies 13 meV per atom above another structure of this formula, one from the Materials Project in space group I4/mmm. That structure has a formation energy of −0.745 eV per atom and 22.7 Å³ per atom, and is listed with 6 atoms in its primitive cell. On its own mesh of k-points, that structure's gap is zero in r²SCAN. The Materials Project or the COD lists a sample in that space group.", "No lower state came from starting with parallel spins. The first, coarse run had moments, which died in the relaxation."]}, "run_times": {"relaxation_and_ground_state": ["The learned potential PET-MAD, first guess at the structure, which DFT may not use (6 atoms): 11 s on 4 vCPUs (AMD EPYC).", "r²SCAN single point, 5 runs (6 atoms): from 8 s (216 k-points, light settings) to 19 s (216 k-points, spin-polarised, light settings) on 4 vCPUs (Intel Xeon), summing to 78 s.", "r²SCAN relaxation, 5 runs (6 atoms): from 7 s (100 k-points, spin-polarised, 4 steps) to 25 s (300 k-points, spin-polarised, 8 steps) on 16 vCPUs, summing to 81 s.", "r²SCAN single point with band energies (6 atoms, 384 k-points, bands at 418 k-points): 11 s on 16 vCPUs (Intel Xeon).", "r²SCAN single point with density of states (6 atoms, 128 k-points, 1,024-point k-mesh for the density of states): 14 s on 16 vCPUs (Intel Xeon).", "r²SCAN+SOC single point with density of states (6 atoms, 128 k-points, 1,024-point k-mesh for the density of states): 37 s on 16 vCPUs (Intel Xeon).", "Together these used 44 vCPU-minutes."]}}